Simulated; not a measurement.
{"fragment": "CH2CHCHCH", "formula": "C4H5", "face": "Mo(110)", "about": "Part of a network of reactions for the thermal atomic layer deposition of Mo on itself. The slab was cut from the crystal at rev-vdW-DF2's lattice (a = 3.149 Å), and is 6.7 Å thick, with its lowest 50% of atoms held. In rev-vdW-DF2's tests of this slab with Cl, CO and an adatom, a finer k-mesh than the energies' moved an energy of adsorption by up to 0.03 eV (1.5%), a wider cell (where the site was the same) by 0.02 eV (0.8%), and more held layers by 0.02 eV (0.9%), where the percentages are of those energies' mean size. ", "method": "Plane-wave PAW DFT. rev-vdW-DF2 made the structures and vibrations, from starts that learned potentials proposed, and r²SCAN+rVV10, optB88-vdW and RPBE are single points on those structures. optB88-vdW is close kin to rev-vdW-DF2, so their agreement shows little, and RPBE has no dispersion, so it binds large fragments too weakly. A star marks what is adsorbed. Each fragment is alone in its cell on a clean face, where a film that grows is crowded and rough. Energies are electronic, with no zero-point energy unless they say so. The slab is Mo64, with its lowest 32 atoms held, in a cell of 1.12 nm² by 22.5 Å, with a dipole correction. Its k-mesh is 2×2 shifted for structures and 3×3 for energies, which are extrapolated from a Gaussian smearing of 0.2 eV. Each energy had a search for lower electronic states. rev-vdW-DF2's also tested for a magnet, and the other methods have spin only where it found one. Free molecules and solids were relaxed in rev-vdW-DF2 too, in cells and meshes of their own, and each method has one cutoff for them and the slab. Atoms count as bonded within 1.22 times the sum of their covalent radii plus 0.1 Å, and hollows of different stacking aren't told apart. Wavenumbers are with the slab held still, so by the reduced mass the stretch of a bond to one of its atoms is too low, by up to about half where that atom is much the lighter.", "search": "The learned potential PET-MAD relaxed 112 starts, which were made by docking it at random sites. It then tried 64 changes to the lowest. Another learned potential relaxed 144 more starts. DFT relaxed 5 of the proposed structures.", "known_errors": ["Against 9 binding energies of H, O and small molecules on Ru, Rh and Ir, derived from measurements, the mean absolute error was 0.33 eV (29% of the mean size) in rev-vdW-DF2, 0.49 (43%) in r²SCAN+rVV10, 0.33 (29%) in optB88-vdW and 0.29 (25%) in RPBE. In rev-vdW-DF2, all of them were too strong. RPBE's error is mostly that of NH₃ and two alkanes, which it binds too weakly or not at all. In rev-vdW-DF2, 7 differences between them of over 0.2 eV (0.61 on average) were 25% off, and 100% had the right sign. So rev-vdW-DF2 missed our pass mark (0.2 eV and 25%, with differences under 50% off and 85% right in sign). Trends between faces are barely tested. No measured case had a halogen, a precursor or a large ligand, or was on Mo or a compound.", "A random 75 early fragments were searched again, about three times as hard and from another seed. In rev-vdW-DF2 that found a state over 0.1 eV lower (3% of a mean formation energy) in 6 of them, by at most 0.8 eV. The larger ones among them had had about 50 to 65 starts on PET-MAD, where later ones have 112."], "first_starts_that_became_something_else_on_PET-MAD": {"CH2CHCCH* + H*": 4, "cyclo[CH2CHCHCH]*": 1, "CHCH2CHCH*": 1}, "formation_energy_eV": {"reaction": "4 CH4(g) → CH2CHCHCH* + 5.5 H2(g)", "rev-vdW-DF2": 2.15, "r²SCAN+rVV10": 2.41, "optB88-vdW": 2.3, "RPBE": 3.77, "range": "1.62 eV, 61% of their mean size (0.26 eV without RPBE)", "signs": "agree"}, "in_rev-vdW-DF2": {"bonded": "C to 3 Mo (×2); H to 1 Mo (×2); C to 1 Mo; C to 2 Mo", "bonds_to_the_slab_Å": {"C1–Mo(s)": [2.19, 2.23, 2.29], "H2–Mo(s)": [2.09], "C3–Mo(s)": [2.24], "C5–Mo(s)": [2.37, 2.55], "C7–Mo(s)": [2.36, 2.37, 2.44], "H9–Mo(s)": [2.06]}, "own_bonds_Å": {"C1–H2": 1.14, "C1–C3": 1.43, "C3–H4": 1.09, "C3–C5": 1.45, "C5–H6": 1.1, "C5–C7": 1.51, "C7–H8": 1.11, "C7–H9": 1.15}, "bader_charge_e": -1.37, "bader_charges_e": {"C1": -0.66, "H2": -0.0, "C3": -0.15, "H4": 0.05, "C5": -0.23, "H6": 0.04, "C7": -0.48, "H8": 0.05, "H9": -0.01}, "work_function_eV": {"clean": 4.84, "with_it": 4.28}, "d_band_centre_of_the_bonded_atoms_when_clean_eV": -0.21, "largest_move_of_a_slab_atom_Å": 0.21, "wavenumbers_cm-1": "164 203 251 285 370 387 422 502 582 626 651 759 841 846 996 1006 1029 1132 1203 1298 1333 1388 2395 2547 2899 3026 3042", "poses_and_their_eV_above_it_on_the_structures_mesh": [["C to 3 Mo (×2); H to 1 Mo (×2); C to 1 Mo; C to 2 Mo", 0.0], ["C to 3 Mo; H to 1 Mo; C to 1 Mo; C to 2 Mo (×2)", 0.03], ["C to 3 Mo (×2); C to 2 Mo; C to 1 Mo", 0.1], ["C to 3 Mo (×2); C to 2 Mo; C to 1 Mo; H to 1 Mo", 0.17], ["C to 3 Mo; C to 2 Mo (×3)", 0.19]], "structure_Å": "C1 0.00 0.00 1.56; H2 0.01 -1.04 2.04; C3 0.78 0.94 2.30; H4 1.49 0.63 3.08; C5 0.50 2.36 2.11; H6 1.07 3.04 2.75; C7 -0.92 2.72 1.77; H8 -1.37 3.49 2.43; H9 -1.57 1.79 1.99; Mo(s) -0.36 -1.54 0.04; Mo(s) -1.38 0.99 0.10; Mo(s) 1.52 1.03 0.18; Mo(s) 0.48 3.52 0.05; Mo(s) -2.22 3.64 0.02"}, "run_times": ["a search for a fragment's poses with the learned potential PET-MAD (73 atoms): 262 s on 16 vCPUs (AMD EPYC).", "relaxations with a learned potential, and not DFT (73 atoms): 15 s on one shared H100.", "rev-vdW-DF2 relaxation of a slab, 6 runs (64 to 73 atoms): 29 to 78 s each on 16 vCPUs (AMD EPYC).", "rev-vdW-DF2 single point on a slab, with a search for lower electronic states, 4 runs (64 to 73 atoms): 19 to 286 s each on 16 vCPUs (AMD EPYC).", "r²SCAN+rVV10 single point on a slab, with a search for lower electronic states, 2 runs (64 to 73 atoms): 116 to 123 s each on 16 vCPUs (AMD EPYC).", "optB88-vdW single point on a slab, with a search for lower electronic states, 2 runs (64 to 73 atoms): 37 to 58 s each on 16 vCPUs (AMD EPYC).", "RPBE single point on a slab, with a search for lower electronic states, 2 runs (64 to 73 atoms): 32 s each on 16 vCPUs (AMD EPYC).", "rev-vdW-DF2 force constants of an adsorbate by finite differences in the DFT code, 2 runs (73 atoms): 336 to 350 s each on 16 vCPUs (AMD EPYC)."]}